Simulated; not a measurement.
{"property": "capture of carriers at a defect's level", "host": "α-Al₂O₃", "formula": "Al2O3", "space_group": "R-3c", "defect": "C on a site of O next to N on a site of O", "symbol": "C_O–N_O", "level": "(0/-1)", "series": ["Capture at the levels of C_O–N_O in α-Al₂O₃", "Capture at the (0/-1) level of C_O in α-Al₂O₃, alone and with a neighbouring defect", "Capture at the (0/-1) level of N_O in α-Al₂O₃, alone and with a neighbouring defect"], "method": "Every value is calculated by DFT, and not measured, in our plane-wave PAW DFT code. Each is under its method's name: the screened hybrid HSE06; DD-r²SCAN, which is r²SCAN with a share of 1/ε∞ = 0.322 of unscreened exact exchange; the middle-range hybrid HISS; or plain r²SCAN, whose gap is too narrow. The cell has 190 sites, on r²SCAN's lattice, with one mean-value k-point and smooth cutoffs centred on 510 eV (HSE06 and HISS) and 540 eV (DD-r²SCAN and r²SCAN). Each charge's start came from a search of many sites, shapes and spins in r²SCAN and HSE06, on an earlier build. HSE06 relaxed those starts. To find two states that a downhill path joins, one charge's structure is then given the other charge and relaxed. Each method relaxed both states at those spins, and followed each along the line through the minima, with closed shells kept unpolarised. Lower electronic states were searched for at both minima's structures, and not at the other points. The points take a looser SCF tolerance than the default, which moved a test's energy by under 0.2 meV. Where the carrier leaves its orbital on the defect, the difference of the two curves is extended as a straight line. Levels have Kumagai and Oba's correction (Phys. Rev. B 89, 195205), and count from that method's own band edges. The ions beyond the cell are added, as a second vibration that a point charge displaces, to the relaxation energies, Huang–Rhys factors, light, barriers and cross-sections. Cross-sections follow Alkauskas, Yan and Van de Walle (Phys. Rev. B 90, 075202), on each method's anharmonic curves. All take HSE06's electron–phonon coupling with the bands within 26 meV of the edge, uncorrected for the cell's charge, and a point charge's Sommerfeld factor at HSE06's harmonic mean mass. That analysis is by our own code. There is no spin–orbit coupling, dispersion term, vibrational entropy or narrowing of the gap by vibrations.", "lab_check": {"result": "This kind missed most of the marks that were set before it was compared with measurements. Only its levels passed. The figures are HSE06's, mostly for Si, Ge and GaN, and no gate oxide or silicon nitride was checked.", "levels": "Passed in HSE06 and DD-r²SCAN, and missed in the other two. 55 of 57 were found, and missed by 0.13 eV on average (10% of the gap), and by up to 0.67. DD-r²SCAN's missed by 0.13, HISS's by 0.18 and r²SCAN's by 0.28. Differences within a host missed by 0.14 eV, which is 90% of their mean size, though those over 0.2 eV had the right sign in 93% of pairs. The only three in oxides (Ga₂O₃ and ZnO) were all about 0.4 eV too shallow (34 to 71% of their depth). HSE06's gaps of GaN and AlN are 8% too narrow, and the other hybrids' 5 to 16% too wide. Oxides' gaps may be further off.", "relaxation_energies": "Missed. 20 were too large by 0.17 eV on average (53% of the measured mean), as an offset and not a factor, and the other hybrids' were larger still. In GaN about 0.07 eV of that comes from how the measured ones are defined. Changes within a host were good to 28%, and those over 0.1 eV had the right sign in 96% of pairs. Ten phonon energies were 37% too low, largely as they leave out the ions beyond the cell.", "light": "Missed. All 16 energies were too low, by 0.45 eV on average (17%; DD-r²SCAN's missed by 12% and HISS's by 11%) and by up to 1.3 in ZnO, though changes over 0.2 eV within a host all had the right sign. Ten widths in GaN were within 11% on average, but their order was unreliable.", "cross_sections": "Missed badly. 30 of 44 got a value. The 16 that release under three times their relaxation energy were off by a median factor of 10, and by up to 10⁵. The other 14 were off by a median factor of about 6,000, and by up to 10¹⁰ or more, nearly all too low, as were all 7 at attractive centres.", "barriers": "Missed. The cross-sections' own had a value for only 11, which missed by 0.02 eV on average, or as much as their size. Of the 16 classical barriers on the curves, 8 were under 0.1 eV, and the rest were 0.12 to 2.3 eV. So a high barrier or a small cross-section here doesn't show that the real capture is slow."}, "known_error": "A random sample, of 69 levels of 25 defects, was repeated in HSE06 in a cell about twice as large, at one k-point. In gaps over 2 eV the levels moved by 0.3% of the gap on average, the relaxation energies by 1.5% of their mean and the barriers by 5% of theirs. In narrower gaps those were 1.3%, 7% and 27%, the last mostly in a few cases. Cross-sections typically moved under twofold, but at worst by over 10⁵ (in Ge). By the later, fuller set of those repeats, about one in nine distances between the minima, and one in seven Huang–Rhys factors, moved by 10% or more. Searching 26 crossings in all coordinates changed their barriers by about 20% of their mean, and lowered 5 by over 0.1 eV. In a small cell, VASP's HSE06 repeated 172 sums of the two relaxation energies to 0.3% of their mean in the wider gaps, and to 0.5% in the narrower. In one more it ended in another electronic state, and was 55% higher. A barrier that rests on an extended curve is rough. Searching 61 defects again, with three times the random moves, found a lower state at 7 of their 183 stable charges (4%).", "definitions": "Q is the mass-weighted distance along the straight line from the higher charge's minimum (x = 0) to the lower's (x = 1). A charge's relaxation energy is its energy at the other's structure above its own minimum. Its phonon energy is from the cell's curvature along Q about that minimum, and its Huang–Rhys factor counts the phonons in its relaxation. A barrier on the curves is the least classical energy at which the two states meet, with the carrier at its band's edge. Tunnelling or a crossing off the line can make a real activation energy far lower, and a repulsive centre's field adds to it. Marcus's is (released − λ)²/4λ, for the mean relaxation energy λ, where the two are within twofold. A capture is inverted if it releases more than the final charge's relaxation energy. Light's energies are vertical ones, between the level and that band's edge. They're given where they lie in the gap and both charges keep the carrier on the defect, and don't show that it glows. A width is at half height, for a Gaussian. It takes one vibration along the line for all those in the cell, and so is narrower than they would give wherever soft and stiff ones both take part. A cross-section is for direct capture by many phonons alone, into one final structure, and is the coefficient over √(3kT/m), with the density-of-states mass. It leaves out capture through excited or hydrogen-like states, other vibrations, Auger capture and light, so a real one can be far larger. The carrier is taken to be in its band, though many oxides trap holes by themselves. A host's atom between the sites, with an empty site beside it, has sometimes just swung aside by about 1 Å, with its bonds whole. A small v is a vacancy.", "band_gap_eV": {"HSE06": 8.11, "DD-r²SCAN": 10.15, "HISS": 9.45, "r²SCAN": 7.15}, "level_above_valence_band_eV": {"HSE06": 4.21, "DD-r²SCAN": 5.39, "HISS": 4.93, "r²SCAN": 3.46}, "distance_between_the_minima_u½Å": {"HSE06": 1.47, "DD-r²SCAN": 1.52, "HISS": 1.51, "r²SCAN": 1.5}, "longest_move_of_an_atom_Å": {"HSE06": 0.21, "DD-r²SCAN": 0.22, "HISS": 0.21, "r²SCAN": 0.23}, "part_of_each_relaxation_energy_from_ions_beyond_the_cell_eV": 0.39, "states": [{"charge": 0, "net_spin_μB": 1, "structure_in_HSE06": "One N lies 0.65 Å from a 4-fold site of O, with 1 C at 1.54 Å and 3 Al at 1.84 to 1.95 Å. One C lies 0.60 Å from a 4-fold site of O, with 1 N at 1.54 Å and 4 Al at 1.94 to 2.38 Å. Those two atoms are 1.54 Å apart.", "relaxation_energy_eV": {"HSE06": 1.63, "DD-r²SCAN": 1.74, "HISS": 1.73, "r²SCAN": 1.63}, "phonon_energy_meV": {"HSE06": 72, "DD-r²SCAN": 73, "HISS": 72, "r²SCAN": 73}, "Huang_Rhys_factor": {"HSE06": 21.0, "DD-r²SCAN": 22.0, "HISS": 22.0, "r²SCAN": 20.0}}, {"charge": -1, "net_spin_μB": 0, "structure_in_HSE06": "One N lies 0.59 Å from a 4-fold site of O, with 1 C at 1.76 Å and 3 Al at 1.83 to 1.92 Å. One C lies 0.40 Å from a 4-fold site of O, with 1 N at 1.76 Å and 4 Al at 1.90 to 2.08 Å. Those two atoms are 1.76 Å apart.", "relaxation_energy_eV": {"HSE06": 1.64, "DD-r²SCAN": 1.75, "HISS": 1.74, "r²SCAN": 1.65}, "phonon_energy_meV": {"HSE06": 70, "DD-r²SCAN": 71, "HISS": 72, "r²SCAN": 68}, "Huang_Rhys_factor": {"HSE06": 21.0, "DD-r²SCAN": 23.0, "HISS": 23.0, "r²SCAN": 22.0}}], "electron_capture": {"reaction": "C_O–N_O(0) + e⁻ → C_O–N_O(-1)", "centre": "neutral", "energy_released_eV": {"HSE06": 3.9, "DD-r²SCAN": 4.76, "HISS": 4.52, "r²SCAN": 3.7}, "Marcus's_barrier_eV": {"HSE06": 0.78, "DD-r²SCAN": 1.3, "HISS": 1.11, "r²SCAN": 0.64}, "emitted_light_eV": {"HSE06": 2.26, "DD-r²SCAN": 3.01, "HISS": 2.78, "r²SCAN": 2.04}, "its_width_at_0_K_eV": {"HSE06": 0.84, "DD-r²SCAN": 0.86, "HISS": 0.86, "r²SCAN": 0.84}, "absorbed_light_that_frees_the_carrier_eV": {"HSE06": 5.53, "DD-r²SCAN": 6.5, "HISS": 6.25, "r²SCAN": 5.32}, "doubts_on_the_cross_section": "With the coupling at C_O–N_O(0) instead, HSE06 gives 8.9e-23 cm².", "direct_multiphonon_cross_section_at_300_K_cm²": {"HSE06": 1e-21, "DD-r²SCAN": "under 1e-24", "HISS": 6.2e-24, "r²SCAN": 8.9e-21}, "in_HSE06": {"coupling_eV_per_u½Å": 0.016, "coupling_taken_at": "C_O–N_O(-1)", "Sommerfeld_factor_at_300_K": 1.0, "coefficient_at_300_K_cm³_per_s": 1.9e-14, "cross_section_cm²": {"150 K": 7.7e-22, "450 K": 2.7e-21}, "its_activation_energy_near_300_K_eV": 0.04}}, "hole_capture": {"reaction": "C_O–N_O(-1) + h⁺ → C_O–N_O(0)", "centre": "attractive", "energy_released_eV": {"HSE06": 4.21, "DD-r²SCAN": 5.39, "HISS": 4.93, "r²SCAN": 3.46}, "barrier_rests_on_an_extended_curve_in": "HSE06, DD-r²SCAN, HISS and r²SCAN", "barrier_on_the_curves_eV": {"DD-r²SCAN": "over 2.5"}, "Marcus's_barrier_eV": {"HSE06": 1.02, "DD-r²SCAN": 1.91, "HISS": 1.46, "r²SCAN": 0.5}, "emitted_light_eV": {"HSE06": 2.59, "DD-r²SCAN": 3.65, "HISS": 3.19, "r²SCAN": 1.83}, "its_width_at_0_K_eV": {"HSE06": 0.82, "DD-r²SCAN": 0.85, "HISS": 0.85, "r²SCAN": 0.8}, "absorbed_light_that_frees_the_carrier_eV": {"HSE06": 5.86, "DD-r²SCAN": 7.14, "HISS": 6.67, "r²SCAN": 5.11}, "doubts_on_the_cross_section": "With the coupling at C_O–N_O(-1) instead, HSE06 gives 2.2e-24 cm². An attractive centre often captures much faster through its hydrogen-like states.", "direct_multiphonon_cross_section_at_300_K_cm²": {"HSE06": 6.4e-22, "DD-r²SCAN": "under 1e-24", "HISS": "under 1e-24", "r²SCAN": 1.3e-18}, "in_HSE06": {"coupling_eV_per_u½Å": 0.02, "coupling_taken_at": "C_O–N_O(0)", "Sommerfeld_factor_at_300_K": 15.0, "coefficient_at_300_K_cm³_per_s": 5.1e-15, "cross_section_cm²": {"150 K": 5.4e-22, "450 K": 2e-21}, "its_activation_energy_near_300_K_eV": 0.04}}, "agreement_between_methods": {"the_level_lies": {"in the gap's upper half": "HSE06, DD-r²SCAN and HISS", "in the gap's lower half": "r²SCAN"}, "the_lower_barrier_on_the_curves_is": {"the electron's": "HSE06, DD-r²SCAN and HISS", "the hole's": "r²SCAN"}, "the_electron's_capture_is": {"inverted": "HSE06, DD-r²SCAN, HISS and r²SCAN"}, "the_hole's_capture_is": {"inverted": "HSE06, DD-r²SCAN, HISS and r²SCAN"}, "range_of_λ_among_the_hybrids_as_percent_of_its_mean": 6}, "atoms_in_HSE06": {"orbital_that_takes_the_carrier": "By Löwdin's projections at x = 0.5 and one k-point, which can make like atoms differ, it has 58% on C1 (mostly p), 7% on N1 (mostly p) and 6% on Al6 (mostly p), and 0% on the half of the atoms that is furthest from the defect.", "bonds_and_near_distances_that_change_most_Å_from_0_to_-1": ["Al6–C1 2.378 → 2.084", "N1–C1 1.536 → 1.765", "Al5–C1 2.044 → 1.954", "Al6–O3 1.848 → 1.933", "Al6–O2 1.872 → 1.936", "Al1–C1 1.994 → 1.933"], "columns": "atom | place at x = 0, in Å from the defect's middle | move to x = 1, in Å | moments at x = 0 and 1, in μB | Bader charges likewise", "nearest_atoms": ["N1 | -0.48 0.02 0.60 | -0.04 0.02 0.05 | 0.09 0.00 | -1.88 -1.95", "C1 | 0.48 -0.02 -0.60 | 0.07 0.13 -0.15 | 0.50 0.00 | -1.36 -2.02", "Al1 | 0.25 1.69 0.40 | -0.01 -0.02 -0.06 | 0.05 0.00 | 2.55 2.55", "Al2 | 0.12 -1.26 1.89 | 0.00 0.02 -0.04 | 0.02 0.00 | 2.57 2.56", "Al3 | -0.01 -1.36 -1.91 | 0.04 0.02 0.05 | 0.03 0.00 | 2.55 2.54", "Al4 | -2.21 0.13 -0.29 | 0.02 0.02 0.00 | 0.01 0.00 | 2.58 2.57", "Al5 | 2.46 0.11 -0.12 | -0.05 -0.04 -0.03 | 0.05 0.00 | 2.55 2.54", "Al6 | -0.04 1.48 -2.37 | -0.01 -0.07 0.10 | 0.06 0.00 | 2.57 2.56", "O1 | -1.46 1.56 -1.16 | -0.07 0.04 0.02 | 0.04 0.00 | -1.71 -1.73", "O2 | 1.66 1.56 -3.13 | 0.01 0.01 -0.01 | 0.00 0.00 | -1.72 -1.72", "O3 | -0.87 2.88 -3.24 | -0.01 -0.02 0.01 | 0.00 0.00 | -1.73 -1.72"]}, "curves_in_HSE06": {"columns": "x | Q in u½Å | the cell's energy in eV above its own minimum, of C_O–N_O(0) | of C_O–N_O(-1). Brackets mark a point that the curve leaves out, as one charge's electrons are changing their state there or before it, and a dash one that wasn't obtained.", "points": ["-0.96 | -1.41 | 1.421 | 4.990", "-0.65 | -0.95 | 0.617 | 3.463", "-0.33 | -0.48 | 0.152 | 2.221", "0.00 | 0.00 | 0.000 | 1.249", "0.25 | 0.37 | 0.082 | 0.701", "0.50 | 0.73 | 0.321 | 0.312", "0.75 | 1.10 | 0.708 | 0.078", "1.00 | 1.47 | 1.235 | 0.000", "1.33 | 1.96 | 2.153 | 0.145", "1.68 | 2.47 | (3.335) | 0.612", "2.02 | 2.97 | – | 1.417", "2.36 | 3.47 | – | 2.623"]}, "host_crystal": {"primitive_cell_Å": ["-4.7596 0.0000 0.0000", "2.3798 -4.1219 0.0000", "-2.3798 1.3740 4.3321"], "supercell_matrix": [[-2, -3, -1], [0, 2, -1], [3, 0, -1]], "nearest_image_Å": 12.7, "means_over_directions_in_r²SCAN": {"optical_permittivity": 3.1, "static_permittivity": 10.1, "mean_longitudinal_optical_phonon_meV": 108}, "masses_of_one_band_and_valley_in_HSE06": {"electron": {"density_of_states": 0.38, "harmonic_mean": 0.38}, "hole": {"density_of_states": 2.1, "harmonic_mean": 0.9}}}, "run_times": ["HSE06 relaxation and search for lower electronic states in our DFT code, 3 runs (190 atoms): 18 to 24 s each on one H100.", "HSE06 in our DFT code: both charges' relaxations, the points of both curves, and the searches for lower electronic states (190 atoms): 145 s on one H100.", "HSE06 relaxation of the perfect supercell, and band edges in the primitive cell, in our DFT code (190 atoms): 22 s on one H200.", "HSE06 electron–phonon couplings with the band edges in our DFT code (190 atoms): 112 s on one H100.", "DD-r²SCAN in our DFT code: both charges' relaxations, the points of both curves, and the searches for lower electronic states (190 atoms): 202 s on one H100.", "DD-r²SCAN relaxation of the perfect supercell, and band edges in the primitive cell, in our DFT code (190 atoms): 14 s on one H200.", "HISS in our DFT code: both charges' relaxations, the points of both curves, and the searches for lower electronic states (190 atoms): 202 s on one H100.", "HISS relaxation of the perfect supercell, and band edges in the primitive cell, in our DFT code (190 atoms): 28 s on one H200.", "r²SCAN in our DFT code: both charges' relaxations, the points of both curves, and the searches for lower electronic states (190 atoms): 614 s on 32 vCPUs (Intel Xeon 6975P-C).", "r²SCAN relaxation of the perfect supercell, and band edges in the primitive cell, in our DFT code (190 atoms): 12 s on 32 vCPUs (AMD EPYC)."]}